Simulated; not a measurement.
{"formula": "WTeSe", "space_group": "P-3m1", "property": "relaxed structure and formation energy", "method": {"name": "r²SCAN+rVV10", "program": "our DFT code", "known_error": "On layered crystals in our tests, it missed measured formation enthalpies by 0.08 eV per atom and volumes by 1.9% on average. Its competing phases and elements may have used any of our builds. Put on one zero, their energies agreed within 0.13 meV per atom in nine of ten, but about one magnetic run in fifty ended in another state."}, "notes": ["A learned potential took the relaxation's first steps, and DFT finished it. No distortion of lower symmetry was looked for, except any that an order of spins or orbitals brings, so the crystal may be unstable against one.", "The values with spin–orbit coupling rest on a further run, with no atom moved. All the others leave it out. In our tests on six compounds, our DFT code and VASP differed by 0.01 eV per atom on average in the coupling's effect on the formation energy.", "The hull is built from a list of measured and predicted phases of these elements, in the same method. Most of those were relaxed by a learned potential and then loosely by DFT, which in a few left the potential's cell as it was.", "In our tests the cohesive energies of 22 transition metals missed by 0.4 eV per atom on average, and a compound carries its elements' errors in proportion.", "A label such as W1 counts that element's sites, in the structure's order.", "The formation energy is relative to bcc W, trigonal Te and trigonal Se.", "Without spin–orbit coupling, a narrow gap in r²SCAN+rVV10 of a compound of Sb, Te, Hg or Tl can be too wide as well as too narrow.", "With spin–orbit coupling a gap in r²SCAN+rVV10 is usually too narrow, so it needn't be nearer the real one than the gap without."], "caution": "Some of these results are doubtful; see the notes after them.", "values": {"formation_energy_eV_per_atom": -0.315, "energy_above_hull_meV_per_atom": 50, "cohesive_energy_eV_per_atom": 4.85, "band_gap_eV": 0.58, "gap_is_direct": true, "least_direct_gap_eV": 0.58, "density_g_per_cm3": 9.38, "volume_Å3_per_atom": 23.04, "magnetic_order": "none", "formation_energy_with_spin_orbit_eV_per_atom": -0.287, "band_gap_with_spin_orbit_eV": 0.39, "least_direct_gap_with_spin_orbit_eV": 0.39, "dimensions_of_bonding": 2, "is_polar": false, "nearest_neighbours_Å": {"W–Se": 2.55, "W–Te": 2.7}, "neighbours": {"W1": "6 Se (3 at 2.55 and 3 at 2.56 Å) and 6 W at 3.41 Å [WSe₆ trigonal prism]", "W2": "6 Te at 2.70 Å and 6 W at 3.41 Å [WTe₆ trigonal prism]", "Te1": "3 W at 2.70 Å", "Te2": "3 W at 2.70 Å", "Se1": "3 W at 2.56 Å", "Se2": "3 W at 2.55 Å"}, "lowest_mixture_of_other_formulas": [{"formula": "WSe2", "space_group": "P6_3/mmc", "share_of_atoms": 0.5, "formation_energy_eV_per_atom": -0.614, "structure_is_from": "the Materials Project"}, {"formula": "WTe2", "space_group": "Pmn2_1", "share_of_atoms": 0.5, "formation_energy_eV_per_atom": -0.115, "structure_is_from": "the Materials Project"}], "energy_above_that_mixture_meV_per_atom": 50}, "structure": {"cell": {"a": 3.412, "c": 27.419}, "sites": [["W", "2d", "1/3", "2/3", 0.1181], ["W", "2d", "1/3", "2/3", 0.632], ["Te", "2d", "1/3", "2/3", 0.3005], ["Te", "2d", "1/3", "2/3", 0.4355], ["Se", "2d", "1/3", "2/3", 0.8225], ["Se", "2d", "1/3", "2/3", 0.9412]], "relaxed_in": "r²SCAN+rVV10", "before_relaxation": {"source": "a calculated one from the Alexandria database", "space_group": "P-3m1", "cell": {"a": 3.435, "c": 29.209}, "sites": [["W", "2d", "1/3", "2/3", 0.1191], ["W", "2d", "1/3", "2/3", 0.6293], ["Te", "2d", "1/3", "2/3", 0.3068], ["Te", "2d", "1/3", "2/3", 0.4346], ["Se", "2d", "1/3", "2/3", 0.8246], ["Se", "2d", "1/3", "2/3", 0.9371]]}}, "notes_on_the_results": {"notes": ["With a gap as narrow as this crystal's, r²SCAN+rVV10 can put the wrong valley lowest, as it does in Ge.", "Through its 6 Se, W1 shares edges with 6 W. Through its 6 Te, W2 shares edges with 6 W.", "The strongest bonds, judged by their lengths, form layers, and the shortest contact between those is Se–Se at 3.78 Å.", "Another structure of this formula, one from Alexandria in space group C2/m, lies 34 meV per atom below the crystal. That structure has a formation energy of −0.349 eV per atom and 23.9 Å³ per atom, and is listed with 6 atoms in its primitive cell. On its own mesh of k-points, that structure's gap is zero in r²SCAN+rVV10.", "No moments survive from a start with parallel spins.", "The band gap is direct, at K.", "Spin–orbit coupling changes the gap by at most a third, and on average narrows the direct gaps by under a third of the least one, so the bands are taken not to be inverted by it."]}, "run_times": {"relaxation_and_ground_state": ["The learned potential PET-MAD, first guess at the structure, which DFT may not use (12 atoms): 14 s on 4 vCPUs (AMD EPYC).", "Our DFT code, r²SCAN+rVV10 single point, 2 runs (12 atoms): 11 s (64 k-points) and 18 s (49 k-points, spin-polarised) on 4 vCPUs (AMD EPYC).", "Our DFT code, r²SCAN+rVV10 relaxation, 2 runs (12 atoms, 49 k-points): 13 s (2 steps) and 26 s (8 steps) on 4 vCPUs (AMD EPYC).", "Our DFT code, r²SCAN+rVV10 relaxation (12 atoms, 144 k-points, 2 steps): 9 s on 16 vCPUs (AMD EPYC).", "Our DFT code, r²SCAN+rVV10 single point with band energies, 2 runs (12 atoms, 144 k-points): 10 s (bands at 23 k-points) and 12 s (bands at 65 k-points) on 16 vCPUs (AMD EPYC).", "Our DFT code, r²SCAN+rVV10+SOC single point with band energies, 2 runs (12 atoms, 64 k-points): 11 s (with a search for the band edges over many further k-points) and 12 s (bands at 8 k-points) on 16 vCPUs (AMD EPYC).", "Together these used 20 vCPU-minutes."]}}